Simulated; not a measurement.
{"formula": "HgIn4Te3", "space_group": "Pmn2_1", "property": "Bader charges", "method": {"name": "r²SCAN+rVV10, with Bader's analysis of the density", "program": "our DFT code", "known_error": "In our tests on over 100 crystals, our DFT code's and VASP's mean charges of an element differed by 0.01 e in the median, and by about 0.3 e at most, in perchlorates, where our DFT code's match a calculation with all the electrons."}, "notes": ["A Bader charge is not an oxidation state: in a salt it's usually smaller, and in an alloy it also counts how the atoms share the space.", "Our own script averages the atoms' charges, and gives any maximum of the density on a bond between two like atoms of a non-metal or metalloid to those atoms.", "Electrons between the atoms, as in an electride, count as an atom's unless the density has a maximum there.", "The values leave out spin–orbit coupling."], "caution": "The crystal's structure or ground state is in some doubt; see the notes after the results.", "structure": {"cell": {"a": 9.494, "b": 8.153, "c": 7.705}, "sites": [["Hg", "2a", 0, 0.1673, 0], ["In", "2a", 0, 0.1502, 0.3524], ["In", "2a", 0, 0.8525, 0.8879], ["In", "4b", 0.2309, 0.3263, 0.8864], ["Te", "2a", 0, 0.8119, 0.5053], ["Te", "4b", 0.246, 0.3334, 0.5028]], "relaxed_in": "r²SCAN+rVV10", "starting_structure": "a calculated one from the Alexandria database"}, "values": {"mean_charges_e": {"Hg": -0.5, "In": 0.65, "Te": -0.7}, "mean_basin_volumes_Å3": {"Hg": 36.5, "In": 29.0, "Te": 48.2}}, "ground_state": {"method": "r²SCAN+rVV10", "program": "our DFT code", "energy_above_hull_meV_per_atom": 115, "magnetic_order": "none"}, "notes_on_the_results": {"notes": ["The remaining notes are on the crystal's structure and ground state.", "The ground state's bands, in r²SCAN+rVV10, touch or overlap only slightly, and that functional can close a real gap."]}, "run_times": {"this_property": ["Our DFT code, r²SCAN+rVV10 single point with Bader charges (16 atoms, 160 k-points): 43 s on 16 vCPUs (AMD EPYC)."]}}